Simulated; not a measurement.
{"formula": "BaCaCoO4", "space_group": "P2_1/m", "property": "Bader charges", "method": {"name": "r²SCAN+U (U = 2.3 eV on Co), with Bader's analysis of the density", "program": "our DFT code", "known_error": "In our tests on over 100 crystals, our DFT code's and VASP's mean charges of an element differed by 0.01 e in the median, and by about 0.3 e at most, in perchlorates, where our DFT code's match a calculation with all the electrons."}, "notes": ["Sites are numbered by element in the order of the structure's list, and are given only where an element's atoms differ by 0.05 e or more.", "A Bader charge is not an oxidation state: in a salt it's usually smaller, and in an alloy it also counts how the atoms share the space.", "Our own script averages the atoms' charges, and gives any maximum of the density on a bond between two like atoms of a non-metal or metalloid to those atoms.", "The remaining notes are on the crystal's structure and ground state.", "In our tests on oxides, the gap in r²SCAN with a U missed measured ones by 0.5 eV on average, and was about as often too wide as too narrow.", "r²SCAN+U can choose the wrong magnetic order, or give one to a crystal that really has none."], "values": {"mean_charges_e": {"Ba": 1.61, "Ca": 1.59, "Co": 1.65, "O": -1.21}, "charges_of_unlike_sites_e": {"O1": -1.24, "O2": -1.16, "O3": -1.23}, "mean_basin_volumes_Å3": {"Ba": 24.8, "Ca": 12.1, "Co": 8.6, "O": 16.4}}, "structure": {"cell": {"a": 5.673, "b": 5.771, "c": 7.158, "beta": 108.22}, "sites": [["Ba", "2e", 0.2196, 0.25, 0.4317], ["Ca", "2e", 0.3014, 0.25, 0.9589], ["Co", "2e", 0.7483, 0.25, 0.8246], ["O", "2e", 0.9388, 0.25, 0.6661], ["O", "2e", 0.9458, 0.25, 0.0687], ["O", "4f", 0.4675, 0.5115, 0.219]], "relaxed_in": "r²SCAN+U (U = 2.3 eV on Co)", "starting_structure": "a calculated one from the Alexandria database"}, "ground_state": {"method": "r²SCAN+U", "program": "our DFT code", "energy_above_hull_meV_per_atom": 99, "magnetic_order": "antiferromagnetic"}, "run_times": {"this_property": ["Our DFT code, r²SCAN+U single point with Bader charges (28 atoms, 100 k-points, spin-polarised): 83 s on 16 vCPUs (AMD EPYC)."]}}